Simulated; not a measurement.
{"formula": "MgHfO3", "space_group": "Pnma", "property": "elastic stiffness", "method": {"name": "r²SCAN, from the stresses under strains of about 1% with the atoms relaxed, at 0 K", "program": "dft", "known_error": "In our tests of r²SCAN on semiconductors and insulators without moments, the bulk modulus was typically 6% from the measured one (167 crystals), and the shear modulus 4%, mostly too high (57)."}, "notes": ["The constants are the independent ones, in Voigt's notation, with x along a and y in the plane of a and b.", "The first three moduli are a polycrystal's, as Hill's means of Reuss's and Voigt's bounds, and they give the sound speeds and the Debye temperature. The hydrostatic bulk modulus is a single crystal's, in the limit of zero pressure. The minimum conductivity is Cahill's estimate of what vibrations alone would carry in the same solid fully disordered, at high temperature, and isn't the crystal's.", "An elastically stable crystal can still have unstable vibrations.", "The values leave out spin–orbit coupling.", "The remaining notes are on the crystal's structure and ground state.", "The gap in r²SCAN is typically 20 to 30% too narrow, by our tests."], "caution": "The crystal's structure or ground state is in some doubt; see the notes after the results.", "values": {"bulk_modulus_GPa": 180, "shear_modulus_GPa": 99.8, "young_modulus_GPa": 253, "poisson_ratio": 0.27, "elastically_stable": true, "elastic_constants_GPa": {"C11": 355, "C12": 102, "C13": 116, "C22": 327, "C23": 101, "C33": 306, "C44": 99.3, "C55": 102, "C66": 79.4}, "density_g_per_cm3": 7.39, "hydrostatic_bulk_modulus_GPa": 180, "bulk_modulus_bounds_GPa": [180, 181], "shear_modulus_bounds_GPa": [98.9, 101], "universal_anisotropy_index": 0.1, "bulk_over_shear_modulus": 1.81, "young_moduli_along_x_y_z_GPa": [297, 281, 253], "linear_compressibilities_along_x_y_z_per_TPa": [1.6, 1.94, 2.03], "longitudinal_sound_speed_km_per_s": 6.51, "transverse_sound_speed_km_per_s": 3.68, "mean_sound_speed_km_per_s": 4.09, "debye_temperature_K": 543, "minimum_lattice_thermal_conductivity_W_per_m_K": 1.5}, "structure": {"cell": {"a": 5.463, "b": 7.788, "c": 5.299}, "sites": [["Mg", "4c", 0.0385, 0.25, 0.4973], ["Hf", "4a", 0, 0, 0], ["O", "4c", 0.4188, 0.25, 0.3683], ["O", "8d", 0.1745, 0.5705, 0.3308]], "relaxed_in": "r²SCAN", "starting_structure": "a guess, made by putting other elements into another crystal's structure, and relaxing or resizing it with learned potentials"}, "ground_state": {"method": "r²SCAN", "program": "dft", "energy_above_hull_meV_per_atom": 108, "magnetic_order": "none"}, "notes_on_the_results": {"notes": ["The remaining notes are on the crystal's structure and ground state.", "Another structure of this formula, one from Alexandria in space group R3c, lies 76 meV per atom below the crystal."]}, "run_times": {"this_property": ["r²SCAN relaxation in a fixed cell for the elastic constants, 7 runs (20 atoms, 90 k-points): from 8 s (2 steps) to 20 s (4 steps) on 16 vCPUs (AMD EPYC), summing to 1.8 min."]}}